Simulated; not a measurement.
{"formula": "CrSnMoO6", "space_group": "P4_2nm", "property": "infrared spectrum", "method": {"name": "r²SCAN+U (U = 1 eV on Cr and 2.7 eV on Mo), from the harmonic vibrations at Γ and the Born charges, with those charges from Berry phases, and with the electronic permittivity in HSE06", "program": "dft", "known_error": "In our tests of r²SCAN on 200 measured infrared and Raman lines of 41 crystals, half of the frequencies were within 1.6% and nine in ten within 7%, soft ones worst, but no intensity was compared with a measurement; none of those tests was on a magnet."}, "notes": ["In our tests HSE06's electronic permittivity was 5% below the measured one in MnO, and 7 to 25% below PBEsol+U's in four oxides.", "By symmetry, the optical modes are 3B1 + 9B2, seen in Raman spectra alone; 8A1 + 14E, seen in both Raman and infrared spectra; and 3A2, seen in neither.", "Only a few kinds of bond are examined in naming a mode's motion, so it may also stretch others.", "The lines are at their harmonic, transverse frequencies. Stability away from Γ wasn't calculated. Intensities are areas, averaged over directions and for a mole of the formula as it's written. A relative one has the largest as 100, and is null where symmetry forbids the line. Brackets give the direction of the field that is absorbed. Only the main shares of the kinetic energy are given.", "The values leave out spin–orbit coupling.", "The remaining notes are on the crystal's structure and ground state.", "The gap in r²SCAN+U may be too narrow, but a U on Mo or W can also open a gap in a crystal that is really a metal.", "r²SCAN+U can choose the wrong magnetic order, or give one to a crystal that really has none."], "caution": "The crystal's structure or ground state is in some doubt; see the notes after the results.", "structure": {"cell": {"a": 4.62, "c": 9.352}, "sites": [["Cr", "2a", 0, 0, 0], ["Sn", "2a", 0, 0, 0.3334], ["Mo", "2a", 0, 0, 0.6665], ["O", "4c", 0.1878, 0.1878, 0.8334], ["O", "4c", 0.1976, 0.1976, 0.5047], ["O", "4c", 0.2024, 0.2024, 0.1626]], "relaxed_in": "r²SCAN+U (U = 1 eV on Cr and 2.7 eV on Mo)", "starting_structure": "a calculated one from the Alexandria database"}, "values": {"infrared_active_lines": 22, "strongest_line_cm-1": 437, "its_intensity_km_per_mol": 3055, "total_intensity_km_per_mol": 11436, "highest_polar_longitudinal_frequency_cm-1": 785, "lines": [{"frequency_cm-1": 109, "symmetry": "E (⊥ c)", "relative_intensity": 2, "raman_active": true, "kinetic_energy": "Sn 63%, Mo 30%"}, {"frequency_cm-1": 145, "symmetry": "B1", "relative_intensity": null, "raman_active": true, "kinetic_energy": "O 100%"}, {"frequency_cm-1": 167, "symmetry": "E (⊥ c)", "relative_intensity": 0, "raman_active": true, "kinetic_energy": "Cr 35%, Mo 33%, O 18%"}, {"frequency_cm-1": 171, "symmetry": "B2", "relative_intensity": null, "raman_active": true, "kinetic_energy": "Sn 57%, Mo 25%"}, {"frequency_cm-1": 219, "symmetry": "E (⊥ c)", "relative_intensity": 18, "raman_active": true, "kinetic_energy": "Sn 49%, O 38%"}, {"frequency_cm-1": 237, "symmetry": "A2", "relative_intensity": null, "raman_active": false, "kinetic_energy": "O 100%"}, {"frequency_cm-1": 252, "symmetry": "A2", "relative_intensity": null, "raman_active": false, "kinetic_energy": "O 100%"}, {"frequency_cm-1": 265, "symmetry": "B2", "relative_intensity": null, "raman_active": true, "kinetic_energy": "Mo 48%, Sn 30%, O 20%"}, {"frequency_cm-1": 268, "symmetry": "E (⊥ c)", "relative_intensity": 37, "raman_active": true, "kinetic_energy": "Mo 57%, O 34%"}, {"frequency_cm-1": 289, "symmetry": "E (⊥ c)", "relative_intensity": 1, "raman_active": true, "kinetic_energy": "O 65%, Cr 22%"}, {"frequency_cm-1": 292, "symmetry": "A1 (∥ c)", "relative_intensity": 2, "raman_active": true, "kinetic_energy": "Sn 63%, Mo 21%"}, {"frequency_cm-1": 308, "symmetry": "E (⊥ c)", "relative_intensity": 18, "raman_active": true, "kinetic_energy": "O 82%"}, {"frequency_cm-1": 314, "symmetry": "B2", "relative_intensity": null, "raman_active": true, "kinetic_energy": "Cr 67%, O 22%"}, {"frequency_cm-1": 332, "symmetry": "E (⊥ c)", "relative_intensity": 8, "raman_active": true, "kinetic_energy": "Cr 48%, O 35%"}, {"frequency_cm-1": 355, "symmetry": "E (⊥ c)", "relative_intensity": 22, "raman_active": true, "kinetic_energy": "Cr 56%, O 27%"}, {"frequency_cm-1": 359, "symmetry": "B1", "relative_intensity": null, "raman_active": true, "kinetic_energy": "O 100%"}, {"frequency_cm-1": 359, "symmetry": "A1 (∥ c)", "relative_intensity": 7, "raman_active": true, "kinetic_energy": "Cr 51%, Mo 44%"}, {"frequency_cm-1": 378, "symmetry": "B1", "relative_intensity": null, "raman_active": true, "kinetic_energy": "O 100%"}, {"frequency_cm-1": 412, "symmetry": "A2", "relative_intensity": null, "raman_active": false, "kinetic_energy": "O 100%"}, {"frequency_cm-1": 437, "symmetry": "A1 (∥ c)", "relative_intensity": 100, "raman_active": true, "kinetic_energy": "O 68%, Cr 23%", "motion": "stretches Cr–O"}, {"frequency_cm-1": 467, "symmetry": "E (⊥ c)", "relative_intensity": 1, "raman_active": true, "kinetic_energy": "O 94%", "motion": "stretches Cr–O and Mo–O"}, {"frequency_cm-1": 491, "symmetry": "E (⊥ c)", "relative_intensity": 5, "raman_active": true, "kinetic_energy": "O 97%"}, {"frequency_cm-1": 506, "symmetry": "E (⊥ c)", "relative_intensity": 32, "raman_active": true, "kinetic_energy": "O 95%", "motion": "stretches Mo–O and Cr–O"}, {"frequency_cm-1": 512, "symmetry": "B2", "relative_intensity": null, "raman_active": true, "kinetic_energy": "O 92%", "motion": "stretches Cr–O"}, {"frequency_cm-1": 527, "symmetry": "E (⊥ c)", "relative_intensity": 25, "raman_active": true, "kinetic_energy": "O 96%"}, {"frequency_cm-1": 532, "symmetry": "A1 (∥ c)", "relative_intensity": 15, "raman_active": true, "kinetic_energy": "O 97%"}, {"frequency_cm-1": 565, "symmetry": "E (⊥ c)", "relative_intensity": 49, "raman_active": true, "kinetic_energy": "O 92%", "motion": "stretches Cr–O"}, {"frequency_cm-1": 579, "symmetry": "A1 (∥ c)", "relative_intensity": 0, "raman_active": true, "kinetic_energy": "O 99%"}, {"frequency_cm-1": 597, "symmetry": "B2", "relative_intensity": null, "raman_active": true, "kinetic_energy": "O 94%"}, {"frequency_cm-1": 620, "symmetry": "A1 (∥ c)", "relative_intensity": 0, "raman_active": true, "kinetic_energy": "O 100%", "motion": "stretches Mo–O"}, {"frequency_cm-1": 628, "symmetry": "E (⊥ c)", "relative_intensity": 32, "raman_active": true, "kinetic_energy": "O 94%", "motion": "stretches Mo–O"}, {"frequency_cm-1": 637, "symmetry": "B2", "relative_intensity": null, "raman_active": true, "kinetic_energy": "O 93%", "motion": "stretches Mo–O and Cr–O"}, {"frequency_cm-1": 664, "symmetry": "B2", "relative_intensity": null, "raman_active": true, "kinetic_energy": "O 86%"}, {"frequency_cm-1": 692, "symmetry": "B2", "relative_intensity": null, "raman_active": true, "kinetic_energy": "O 86%", "motion": "stretches Mo–O"}, {"frequency_cm-1": 699, "symmetry": "A1 (∥ c)", "relative_intensity": 0, "raman_active": true, "kinetic_energy": "O 99%", "motion": "stretches Cr–O"}, {"frequency_cm-1": 763, "symmetry": "A1 (∥ c)", "relative_intensity": 0, "raman_active": true, "kinetic_energy": "O 100%", "motion": "stretches Mo–O"}, {"frequency_cm-1": 790, "symmetry": "B2", "relative_intensity": null, "raman_active": true, "kinetic_energy": "O 99%", "motion": "stretches Mo–O"}]}, "ground_state": {"method": "r²SCAN+U", "program": "dft", "energy_above_hull_meV_per_atom": 15, "magnetic_order": "ferromagnetic"}, "notes_on_the_results": {"notes": ["The Born charges, as means over directions and each element's atoms, are 3.47 for Cr, 4.76 for Sn, 6.90 for Mo and −2.52 for O. A line's dipole needn't follow from the mean Born charges, since their principal values run from 5.09 to 8.35 for Mo and from −4.86 to −1.20 for O.", "The remaining notes are on the crystal's structure and ground state.", "The gap depends on the magnetic order: on the k-points of the final runs in r²SCAN+U, an order with opposed spins at +1.6 meV per Cr or Mo atom has a gap about 0.4 eV wider than the given order's."]}, "run_times": {"this_property": ["r²SCAN+U finite-difference Γ-point phonons with their ground state (18 atoms, 128 k-points, spin-polarised): 4.1 min on 16 vCPUs (AMD EPYC).", "r²SCAN+U single point with Berry-phase polarisation, 22 runs (18 atoms, 256 k-points, spin-polarised): 19 to 59 s each on 16 vCPUs (AMD EPYC), summing to 13 min.", "HSE06 single point (18 atoms, 75 k-points, spin-polarised): 2.6 min on 16 vCPUs (AMD EPYC).", "HSE06 DFPT permittivity and Born charges with their ground state (18 atoms, 75 k-points, further k-points of its own for the field's response, spin-polarised): 5.8 min on 32 vCPUs (AMD EPYC).", "Together these used 8.3 vCPU-hours."]}}